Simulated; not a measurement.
{"formula": "La6InGa2", "space_group": "Immm", "property": "orbital make-up of the electronic states", "method": {"name": "r²SCAN, with Löwdin's projections of the states", "program": "our DFT code", "known_error": "In our tests on 61 crystals, our DFT code and VASP agreed within 0.05 eV on a centre and 1 point on a share nine times in ten, but another choice of orbitals often changes a share by 10 to 60% of itself, and typically moves a centre by 0.1 eV, or by 0.3 for an early metal's d and 0.7 for a metal's p."}, "notes": ["Our DFT code projects the states on free atoms' orbitals, made orthogonal by Löwdin's method, and our own script averages over energy, so counts and shares are approximate.", "A shell's centre is the mean energy of the middle 80% of its filled states, over all its element's atoms, and its marks are the means around their 10% and 90% points. Its count includes its share of the bonds, so a formally empty shell has one too.", "Energies are from the Fermi level, and states are counted down to −12 eV, or −17 for La 5d, In 5s, In 5p, Ga 4s and Ga 4p. A shell may have gaps between its marks, so its centre is a mean and needn't be a level. Weight in a distant band can pull a mark far out, and the centre too.", "Densities of states are of both spins, and are converged to about 5%, except beside narrow peaks and in dips. Those at the Fermi level are averaged over about 0.1 eV, so beside a steep edge they take in its tail.", "The rest of the states lies in shells that aren't named, such as most elements' outer s, or in no orbital, as between the atoms. Most metals' empty p shells aren't projected on, so their neighbours' counts and shares take in part of that weight.", "The d shell of La is wide enough to take in part of the neighbours' states, so its weight in the filled states and at the Fermi level can be too high.", "The f shell of La is empty in the free atom, so its count is mixed in from other states, and its weight in the filled states and at the Fermi level depends much on the projection.", "These states are calculated without spin–orbit coupling, which would split In 5p."], "structure": {"cell": {"a": 10.209, "b": 10.414, "c": 11.094}, "sites": [["La", "8l", 0, 0.1998, 0.2402], ["La", "8m", 0.2968, 0, 0.3245], ["La", "8n", 0.2786, 0.1782, 0], ["In", "2a", 0, 0, 0], ["In", "2c", 0.5, 0.5, 0], ["Ga", "4g", 0, 0.3556, 0], ["Ga", "4j", 0.5, 0, 0.1176]], "relaxed_in": "r²SCAN", "starting_structure": "a calculated one from the Alexandria database"}, "values": {"filled_shells": {"La 5d": {"electrons_per_atom": 2.1, "centre_eV": -1.15, "lower_mark_eV": -3.9, "upper_mark_eV": -0.2}, "La 4f": {"electrons_per_atom": 0.1, "centre_eV": -0.76, "lower_mark_eV": -2.7, "upper_mark_eV": -0.2}, "In 5s": {"electrons_per_atom": 1.2, "centre_eV": -5.24, "lower_mark_eV": -5.7, "upper_mark_eV": -4.1}, "In 5p": {"electrons_per_atom": 2.3, "centre_eV": -1.24, "lower_mark_eV": -2.2, "upper_mark_eV": -0.4}, "Ga 4s": {"electrons_per_atom": 1.1, "centre_eV": -5.76, "lower_mark_eV": -6.9, "upper_mark_eV": -4.1}, "Ga 4p": {"electrons_per_atom": 2.1, "centre_eV": -1.26, "lower_mark_eV": -3.2, "upper_mark_eV": -0.3}}, "states_at_the_fermi_level_per_eV_per_atom": 0.91, "mean_states_per_eV_per_atom_in_ranges_from_the_fermi_level": {"−1.5 to 0 eV": 1.11, "−0.3 to 0 eV": 0.99, "0 to 0.3 eV": 1.04, "0 to 1.5 eV": 1.37}, "shares_at_the_fermi_level_percent": {"La 5d": 71, "Ga 4p": 10, "La 4f": 6, "In 5p": 4, "the rest": 9}, "states_at_the_fermi_level_per_eV_per_atom_of_its_element": {"La 5d": 0.96, "La 4f": 0.084, "In 5s": 0.023, "In 5p": 0.37, "Ga 4s": 0.013, "Ga 4p": 0.4}}, "ground_state": {"method": "r²SCAN", "program": "our DFT code", "energy_above_hull_meV_per_atom": 35, "magnetic_order": "none"}, "notes_on_the_results": {"notes": ["Within 1.5 eV of the Fermi level the density of states, per eV and atom and averaged over about 0.1 eV, is highest (2.04) at the upper end of that range. Within 1.5 eV of the Fermi level it is lowest (0.74) at the lower end of that range."]}, "run_times": {"this_property": ["Our DFT code, r²SCAN single point with density of states (18 atoms, 5×5×5 k-mesh, 9×9×9 k-mesh for the density of states): 1.8 min on 16 vCPUs (AMD EPYC)."]}}